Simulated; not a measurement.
{"formula": "La3Pd4Si4", "space_group": "Immm", "property": "relaxed structure and formation energy", "method": {"name": "r²SCAN", "program": "dft", "known_error": "On alloys and other crystals with few anions or none in our tests, it missed measured formation enthalpies by 0.05 eV per atom and volumes by 1.5% on average."}, "notes": ["A learned potential took the relaxation's first steps, and DFT finished it. No distortion of lower symmetry was looked for, except any that an order of spins or orbitals brings, so the crystal may be unstable against one.", "The hull is built from a list of measured and predicted phases of these elements, in the same method. Most of those were relaxed by a learned potential and then loosely by DFT, which in a few left the potential's cell as it was.", "In our tests the cohesive energies of 22 transition metals missed by 0.4 eV per atom on average, and a compound carries its elements' errors in proportion.", "The states at the Fermi level are averaged over about 0.1 eV.", "A label such as La1 counts that element's sites, in the structure's order.", "Our list of phases has no other structure of this formula, so none was compared."], "values": {"formation_energy_eV_per_atom": -0.985, "energy_above_hull_meV_per_atom": 0, "cohesive_energy_eV_per_atom": 5.25, "band_gap_eV": 0.0, "states_at_fermi_level_per_eV_per_atom": 0.68, "unenhanced_sommerfeld_coefficient_mJ_per_K2_per_mol_of_atoms": 1.61, "density_g_per_cm3": 7.02, "volume_Å3_per_atom": 20.52, "magnetic_order": "none", "dimensions_of_bonding": 3, "is_polar": false, "nearest_neighbours_Å": {"Si–Si": 2.41, "Pd–Si": 2.46, "La–Pd": 3.23, "La–Si": 3.23}, "neighbours": {"La1": "4 Pd at 3.23 Å and 8 Si at 3.26 Å", "La2": "6 Si (2 at 3.23 and 4 at 3.28 Å) and 8 Pd (4 at 3.26, 2 at 3.29 and 2 at 3.34 Å) [1 more Si at 3.79 Å]", "Pd1": "4 Si (2 at 2.46 and 2 at 2.51 Å), 4 Pd at 3.03 Å and 4 La (2 at 3.29 and 2 at 3.34 Å)", "Pd2": "3 Si (1 at 2.46 and 2 at 2.47 Å) and 6 La (2 at 3.23 and 4 at 3.26 Å)", "Si1": "1 Si at 2.41 Å, 2 Pd at 2.47 Å and 6 La (2 at 3.23 and 4 at 3.26 Å)", "Si2": "5 Pd (3 at 2.46 and 2 at 2.51 Å) and 4 La at 3.28 Å [1 more La at 3.79 Å]"}, "lowest_mixture_of_other_formulas": [{"formula": "La2Pd3Si3", "space_group": "Pmmn", "share_of_atoms": 0.727, "formation_energy_eV_per_atom": -0.981, "structure_is_from": "OQMD"}, {"formula": "LaPdSi", "space_group": "P2_1/c", "share_of_atoms": 0.273, "formation_energy_eV_per_atom": -0.994, "structure_is_from": "the Materials Project"}], "energy_above_that_mixture_meV_per_atom": 0}, "structure": {"cell": {"a": 4.271, "b": 4.294, "c": 24.61}, "sites": [["La", "2a", 0, 0, 0], ["La", "4j", 0.5, 0, 0.3528], ["Pd", "4i", 0, 0, 0.2485], ["Pd", "4j", 0.5, 0, 0.0987], ["Si", "4i", 0, 0, 0.4511], ["Si", "4j", 0.5, 0, 0.1988]], "relaxed_in": "r²SCAN", "before_relaxation": {"source": "a calculated one from the Materials Project", "space_group": "Immm", "cell": {"a": 4.243, "b": 4.305, "c": 24.801}, "sites": [["La", "2a", 0, 0, 0], ["La", "4j", 0.5, 0, 0.3516], ["Pd", "4i", 0, 0, 0.2475], ["Pd", "4j", 0.5, 0, 0.097], ["Si", "4i", 0, 0, 0.4509], ["Si", "4j", 0.5, 0, 0.1989]]}}, "measured": ["The measured superconducting critical temperature is 2.15 K (quoted by Kasahara et al., arXiv:0708.0129, 2007)."], "notes_on_the_results": {"notes": ["The formation energy is relative to double hcp La, fcc Pd (ferromagnetic in r²SCAN, unlike the real metal; the moments lower it by about 10 meV per atom) and diamond Si.", "The relaxed crystal is itself among the listed phases, one from the Materials Project, and the Materials Project or the COD lists a sample in its space group.", "No lower state came from starting with parallel or opposed spins."]}, "run_times": {"relaxation_and_ground_state": ["r²SCAN single point, 8 runs (11 atoms): from 9 s (128 k-points, light settings) to 53 s (128 k-points, spin-polarised, light settings) on 4 vCPUs (AMD EPYC), summing to 4.1 min.", "r²SCAN single point, 4 runs (22 atoms, spin-polarised, light settings): from 20 s to 2.0 min (both of those: 64 k-points) on 16 vCPUs, summing to 3.3 min.", "r²SCAN relaxation (11 atoms, 200 k-points, 5 steps): 26 s on 16 vCPUs (AMD EPYC).", "r²SCAN single point with band energies (11 atoms, 200 k-points, bands at 204 k-points): 14 s on 16 vCPUs (AMD EPYC).", "Together these used 80 vCPU-minutes."]}}